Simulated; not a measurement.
{"formula": "Ba2Ca(BO3)2", "space_group": "C2/m", "property": "self-trapping of a carrier as a small polaron", "of": {"carrier": "electron"}, "method": {"name": "r²SCAN supercell at one k-point, searched from several distortions in PBEsol, with the carrier's self-interaction avoided by taking its energy from an orbital of the distorted, neutral cell and its forces from a run with a twentieth of it, and corrected for the cell's size", "program": "VASP 6.6.1, with our DFT code for the permittivities, and pydefect 0.10.1 for the correction", "known_error": "In 34 cases in oxides and halides, of which only three were free holes, it agreed with measurement on whether a carrier traps itself."}, "notes": ["The supercell has 66 atoms, and its images lie 9.7 Å apart. In that cell, at one mean-value k-point, away from Γ, VASP relaxed two starting distortions with PBEsol, and then with r²SCAN the lowest that stayed localised. In r²SCAN, at that k-point, the undistorted cell's lowest empty orbital is 83% on Ba, 8% on Ca and 7% on O, counting only what lies within spheres about the atoms, which would miss much of it if it is s-like. The electron's level is the energy of the lowest empty orbital of the distorted, neutral cell.", "The remaining notes are on the crystal's structure and ground state.", "The gap in r²SCAN is typically 20 to 30% too narrow, by our tests."], "caution": "Some of these results are doubtful; see the notes after them.", "values": {"trapping_energy_eV": null}, "structure": {"cell": {"a": 9.674, "b": 5.446, "c": 6.64, "beta": 119.52}, "sites": [["Ba", "4i", 0.2115, 0, 0.6843], ["Ca", "2a", 0, 0, 0], ["B", "4i", 0.4371, 0, 0.2449], ["O", "4i", 0.2771, 0, 0.1763], ["O", "8j", 0.0176, 0.2805, 0.2733]], "relaxed_in": "r²SCAN", "starting_structure": "a measured one from the Crystallography Open Database"}, "ground_state": {"method": "r²SCAN", "program": "our DFT code", "energy_above_hull_meV_per_atom": 0, "magnetic_order": "none"}, "notes_on_the_results": {"notes": ["The numbers below aren't settled, and the electron may not be trapped at all, since it is spread over many atoms, and bound only by the correction for the cell's size.", "The electron traps itself, and gains 0.25 eV over a free one at the conduction-band bottom. Its level lies 1.94 eV below that edge, and the distortion costs 1.69 eV of that.", "21% of its orbital is on one Ba, with 17% on one B and 32% in all on three O nearby. The Ba's 9 bonds to O, of 2.77 to 3.02 Å, change by between −0.16 and +0.11 Å.", "These energies already include pydefect's correction for the cell's small size, mostly for the ions' polarisation beyond it. It lowers the electron's energy by 0.43 eV and deepens its level by 0.88 eV, but those parts depend on the supercell, and only the totals belong to the crystal. The correction uses a high-frequency permittivity of 3.0 to 3.4 by axis, and a static permittivity of 10.9 to 13.0 by axis.", "Hopping barrier: not settled, since at a hop's midpoint the carrier spreads too far for this cell to show whether it is still bound."]}, "run_times": {"this_property": ["Our DFT code, r²SCAN single point (11 atoms, 60 k-points): 13 s on 4 vCPUs (AMD EPYC).", "Our DFT code, r²SCAN DFPT Γ-point phonons, permittivity and Born charges with their ground state (11 atoms, 60 k-points, further k-points of its own for the field's response): 18 s on 16 vCPUs (AMD EPYC).", "pydefect, finite-size charge corrections, 5 runs: 2 to 7 s each on 4 vCPUs, summing to 20 s."]}}